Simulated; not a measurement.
{"formula": "C10H24CdCl2N4S2", "space_group": "P-1", "property": "effective masses", "method": {"name": "r²SCAN+rVV10 without spin–orbit coupling or phonons, as the bare bands' conductivity masses, averaged over each edge's carriers at 300 K", "program": "The DFT code and BoltzTraP2 26.3.1"}, "notes": ["A carrier's mass is the harmonic mean over directions.", "The distance to the next band is the least at one k-point, among the states within 0.1 eV of the edge.", "Values are capped at 50 mₑ. A heavier mass is only rough, and the interpolation's noise can make it far too light.", "Coordinates of k are in the reciprocal axes of the conventional cell.", "The remaining notes are on the crystal's structure and ground state.", "The gap in r²SCAN+rVV10 is typically 20 to 30% too narrow, by our tests."], "caution": "Some of these results are doubtful; see the notes after them.", "values": {"electron_mass_mₑ": 3.4, "electron_masses_by_direction_mₑ": {"at 17° from a": 1.4, "at 6° from b": 6.4, "normal to the ab plane": "over 50"}, "electron_density_of_states_mass_mₑ": 5.0, "effective_density_of_conduction_states_at_300_K_per_cm3": 2.8e+20, "conduction_bottom_at": "Γ", "distance_to_the_next_conduction_band_eV": 0.64, "hole_mass_mₑ": 6.0, "hole_masses_by_direction_mₑ": {"along a": 2.2, "at 14° from c": 23, "normal to the ac plane": "over 50"}, "hole_density_of_states_mass_mₑ": 7.3, "effective_density_of_valence_states_at_300_K_per_cm3": 5e+20, "valence_top_at": "zone-boundary point k = (0, 0.5, 0)", "distance_to_the_next_valence_band_eV": 0.19}, "structure": {"cell": {"a": 5.901, "b": 8.599, "c": 9.826, "alpha": 107.09, "beta": 105.01, "gamma": 101.02}, "sites": [["N", "2i", 0.3918, 0.6754, 0.1653], ["N", "2i", 0.3901, 0.0439, 0.1572], ["H", "2i", 0.1482, 0.5533, 0.3294], ["H", "2i", 0.1703, 0.1199, 0.6348], ["H", "2i", 0.1872, 0.7744, 0.3773], ["H", "2i", 0.253, 0.4455, 0.7252], ["H", "2i", 0.2403, 0.1131, 0.4686], ["H", "2i", 0.2831, 0.5526, 0.1001], ["H", "2i", 0.292, 0.4288, 0.55], ["H", "2i", 0.2874, 0.7561, 0.1518], ["H", "2i", 0.3495, 0.698, 0.509], ["H", "2i", 0.4037, 0.0311, 0.5962], ["H", "2i", 0.4663, 0.2997, 0.8763], ["H", "2i", 0.4759, 0.4283, 0.2789], ["Cd", "1a", 0, 0, 0], ["C", "2i", 0.2812, 0.679, 0.3893], ["C", "2i", 0.3186, 0.1313, 0.5877], ["C", "2i", 0.3875, 0.4471, 0.6671], ["C", "2i", 0.3999, 0.8919, 0.8137], ["C", "2i", 0.5059, 0.3054, 0.6705], ["S", "2i", 0.1078, 0.8014, 0.7656], ["Cl", "2i", 0.1496, 0.28, 0.9471]], "relaxed_in": "r²SCAN+rVV10", "starting_structure": "a measured one from the Crystallography Open Database"}, "ground_state": {"method": "r²SCAN+rVV10", "program": "dft", "energy_above_hull_meV_per_atom": 109, "magnetic_order": "none"}, "notes_on_the_results": {"notes": ["Electrons, whose edge lies at Γ: 1.40 mₑ at 17° from a, 6.40 at 6° from b and 68 normal to the ab plane, with a harmonic mean of 3.40. Their density-of-states mass, with all bands and valleys, is 5.04 mₑ. At the edge's own wavevector, the next band lies 0.83 eV higher. Among the states within 0.1 eV of the edge, that vertical distance falls to about 0.64 eV.", "The valence band comes within 0.02 eV of its top at Γ too.", "Holes, whose edge lies at the zone-boundary point k = (0, 0.5, 0): 2.22 mₑ along a, 22.9 at 14° from c and 250 normal to the ac plane, with a harmonic mean of 6.03. Their band comes within 0.02 eV of that edge at Γ, where the gap counts as direct. Their density-of-states mass, with all bands and valleys, is 7.34 mₑ. At the edge's own wavevector, the next band lies 0.36 eV lower. Among the states within 0.1 eV of the edge, that vertical distance falls to about 0.19 eV.", "The remaining notes are on the crystal's structure and ground state.", "Its volume ends 5% smaller than in the measured structure from which it began. The calculation leaves out thermal and zero-point expansion."], "on_the_method": {"known_error": "We have no test on bands as narrow as its electrons' and holes', whose masses depend strongly on the functional, and whose real carriers often hop as small polarons."}}, "run_times": {"this_property": ["r²SCAN+rVV10 single point with band energies, 6 runs (43 atoms, 36 k-points): from 7 s (bands at 1 k-point) to 29 s (bands at 320 k-points) on 16 vCPUs (AMD EPYC), summing to 2.0 min.", "BoltzTraP2, band interpolation and Boltzmann transport (43 atoms, 5 bands, 576 irreducible k-points): 8 s on 4 vCPUs (AMD EPYC).", "Together these used 33 vCPU-minutes."]}}